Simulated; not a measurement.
{"formula": "Mg2HgCdS4", "space_group": "I-42m", "property": "point defect", "of": {"defect": "Li on Mg's site"}, "method": {"name": "HSE06 supercell at one k-point, with the atoms held where r²SCAN left them after a search in PBEsol, and corrected for its size", "program": "VASP 6.6.1, with our DFT code for the band gap and the permittivities, and pydefect 0.10.1 for the correction"}, "notes": ["Charges from +3 to −1 were calculated, in a supercell of 48 atoms whose images lie 10.8 Å apart. There, at one mean-value k-point, away from Γ, VASP relaxed 15 defect structures with PBEsol, and then, with r²SCAN, the best at each charge that the defect held. A relaxation stops, often at its first step in the second functional, once it is predicted to gain under 4 meV more in the first or 8 meV in the second, and that gain is counted. One that runs out of steps may have up to 50 meV left. The size correction (after Kumagai and Oba) uses a static permittivity of 8.8 to 9.6 by axis.", "VASP then ran HSE06 on three of the defect's structures and on the perfect cell, with the atoms held. Those are the states that were stable in r²SCAN or might become so, and the hybrid hasn't tested any other charge. The valence-band top is the perfect cell's highest level, moved by r²SCAN's step from its k-point to the true top, and the gap of 2.6 eV is HSE06's by our DFT code. These values leave out spin–orbit coupling, which hardly changes the ground state's gap.", "This Li has no valence electron left to give once the defect's charge is −1, so at +1 the further holes are on the host's atoms. Only the nearest neighbours are listed, so longer bonds may be left out.", "The remaining notes are on the crystal's structure and ground state.", "The gap in r²SCAN is typically 20 to 30% too narrow, by our tests."], "caution": "Some of these results are doubtful; see the notes after them.", "values": {"host_band_gap_eV": 2.58, "stable_charges": [1, -1], "transition_levels": [{"charges": "+1/-1", "above_valence_band_eV": 0.72, "below_conduction_band_eV": 1.87}]}, "structure": {"cell": {"a": 5.799, "c": 11.475}, "sites": [["Mg", "4d", 0, 0.5, 0.25], ["Hg", "2a", 0, 0, 0], ["Cd", "2b", 0, 0, 0.5], ["S", "8i", 0.2479, 0.2479, 0.3673]], "relaxed_in": "r²SCAN", "starting_structure": "a calculated one from the Alexandria database"}, "ground_state": {"method": "r²SCAN", "program": "our DFT code", "energy_above_hull_meV_per_atom": 27, "magnetic_order": "none"}, "notes_on_the_results": {"notes": ["As the Fermi level rises through the gap, the defect's charge goes from +1 to −1. (+1/−1) lies 0.72 eV above the valence-band top and 1.87 eV below the conduction-band bottom. It takes more than one electron at once (negative U), and there the charge 0 lies 0.49 eV higher.", "Counting from the valence-band top, the study from r²SCAN's energies, in the same gap, has (+1/−1) at 0.58 eV.", "At a charge of −1, it has 4 S at 2.40 to 2.44 Å, where Mg had 4 S at 2.45 Å. At a charge of +1, it has 4 S at 2.29 to 2.41 Å, where Mg had 4 S at 2.45 Å, and lies 0.4 Å off the site, and 2 S atoms have moved 1.0 Å off their sites, and two S have formed a bond of 2.11 Å.", "HSE06 often makes so wide a gap too narrow, by a few tenths of an eV or, in the widest, by over 2 eV, so levels may lie further from one edge or both than is given, and one just inside the true gap may be missed."], "on_the_method": {"known_error": "Only two deep acceptors' levels were checked, which were 0.06 and 0.13 eV deeper than measured."}}, "run_times": {"this_property": ["Our DFT code, r²SCAN single point (8 atoms, 75 k-points): 7 s on 4 vCPUs (AMD EPYC).", "Our DFT code, HSE06 single point with band energies (8 atoms, 75 k-points, bands at 1 k-point): 42 s on 16 vCPUs (AMD EPYC).", "Our DFT code, r²SCAN single point with band energies (8 atoms, 5×5×5 k-mesh, bands at 4 k-points): 7 s on 4 vCPUs (AMD EPYC).", "Our DFT code, r²SCAN DFPT Γ-point phonons, permittivity and Born charges with their ground state (8 atoms, 75 k-points, further k-points of its own for the field's response): 22 s on 16 vCPUs (AMD EPYC).", "pydefect, finite-size charge corrections, 23 runs: 2 to 5 s each on 4 vCPUs (AMD EPYC), summing to 82 s.", "Its runs, timed or not, include those on the perfect crystal, and the semilocal search for the defect's structures."]}}